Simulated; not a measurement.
{"formula": "TlPuCl6", "space_group": "R-3", "property": "refractive index and optical absorption", "method": {"name": "r²SCAN+rVV10 by independent particles, moved to HSE06's gap, without excitons, local fields, phonons or spin–orbit coupling", "program": "dft", "known_error": "We have no test on magnets, and in our tests on 54 other crystals with direct gaps over 1.2 eV, it missed the refractive index measured below the gap by 3% on average."}, "notes": ["In a magnet one shift for all transitions is crude, and those within an ion's own shell, which colour many such crystals, are missing. With Tl and Pu, spin–orbit coupling could lower the edge by anything from almost nothing to about 1.2 eV, and no value from this spectrum is corrected for that. If p, d or f levels of Tl and Pu form a band edge, spin–orbit coupling mixes them, which can brighten a weak or forbidden transition, though not one that parity forbids. r²SCAN+rVV10 misplaces the f levels of Pu, so the transitions from or to them are unreliable.", "Spin–orbit coupling, which is left out, splits a partly filled f shell, and may change the gap and this spectrum markedly.", "The onsets share the error of HSE06's gap. We have no test on such magnets, and in our tests on four magnetic dioxides of actinides HSE06 missed the measured gap by 0.3 eV on average.", "The remaining notes are on the crystal's structure and ground state.", "A partly filled 5f shell has several states in r²SCAN, and a calculation can end in one that is up to 0.1 eV per atom above the lowest, with another gap and another ranking of the magnetic orders.", "r²SCAN puts the filled 5f levels of plutonium too high and the empty ones too low, so the real gap may be much wider than r²SCAN's, as it was by 1.5 to 2 eV in our tests of three dioxides.", "r²SCAN+rVV10 can choose the wrong magnetic order, or give one to a crystal that really has none."], "caution": "Some of these results are doubtful; see the notes after them.", "structure": {"cell": {"a": 6.717, "c": 18.734}, "sites": [["Tl", "3a", 0, 0, 0], ["Pu", "3b", 0, 0, 0.5], ["Cl", "18f", 0.0003, 0.3963, 0.0897]], "relaxed_in": "r²SCAN+rVV10", "starting_structure": "a calculated one from the Alexandria database"}, "values": {"refractive_index_at_long_wavelengths": 2.45, "electronic_permittivity": 6.02, "refractive_index_at_589_nm": 2.08, "refractive_index_at_589_nm_by_polarisation": {"across c": 2.06, "along c": 2.13}, "birefringence_at_long_wavelengths": 0.021, "birefringence_at_589_nm": 0.066, "abbe_number": null, "onset_of_direct_absorption_at_1_per_μm_eV": 0.61, "onset_above_band_gap_eV": 0.34, "onset_of_direct_absorption_at_10_per_μm_eV": 0.79, "direct_absorption_at_589_nm_per_μm": 11, "efficiency_of_an_ideal_solar_cell_0.5_μm_thick_by_direct_absorption_percent": 3.1}, "ground_state": {"method": "r²SCAN+rVV10", "program": "dft", "energy_above_hull_meV_per_atom": 102, "magnetic_order": "ferromagnetic"}, "notes_on_the_results": {"notes": ["Every transition is moved down by 0.47 eV, which makes the least direct gap 0.38 eV, as in HSE06. The band gap in HSE06 is 0.28 eV, and without phonons nothing is absorbed between the two.", "The transition across r²SCAN+rVV10's least direct gap, at Γ, is forbidden or nearly so: its Kane energy 2|p|²/m is under 0.01 eV. No transition at that point up to 3.0 eV higher has a mean Kane energy of 1 eV.", "The polarisations' onsets lie close together: their spread, from where one reaches 1 per μm to where all do, is 0.02 eV.", "Up to 7 eV, the mean ε₂, smoothed by 0.1 eV, has 7 peaks, of which the lowest in energy and the most prominent are 4.0 at 0.8 eV, 3.7 at 3.7 eV, 3.8 at 5.0 eV and 4.0 at 6.6 eV.", "Light of 589 nm lies above the direct gap, so the index there is the real part of a complex one, which we haven't tested and which can change fast with the wavelength. The mean index rises by 0.2027 from 656 to 486 nm, for an Abbe number of 5.3, which doesn't count, since the crystal absorbs at or near those wavelengths.", "Sunlight (AM1.5G) offers 69.0 mA/cm² above the band gap of 0.28 eV, of which a film 500 nm thick on a mirror, with no reflection at its front, absorbs 55.9 by direct transitions. With only the radiative loss of a perfect absorber with that gap, a film's efficiency would be 3.1%.", "Where absorption is strong near so narrow a direct gap, a small error in that gap changes the index greatly, even at long wavelengths. So the index, the permittivity and any birefringence may be far off.", "The remaining notes are on the crystal's structure and ground state.", "The ground state's moments on plutonium are the spins alone, without the orbital moments that spin–orbit coupling brings. The real moments on plutonium, and their order, may be quite different, or they may vanish."]}, "run_times": {"this_property": ["HSE06 single point with band energies (8 atoms, 3×3×3 k-mesh, bands at 4 k-points, spin-polarised): 2.5 min on 16 vCPUs (AMD EPYC).", "PBEsol+U single point, 2 runs (8 atoms, 16 k-points, spin-polarised): 6 to 7 s each on 4 vCPUs (AMD EPYC).", "PBEsol+U search for the lowest filling of the orbitals (8 atoms, 16 k-points, spin-polarised, light settings): 32 s on 4 vCPUs (AMD EPYC).", "HSE06 single point (8 atoms, 3×3×3 k-mesh, spin-polarised): 1.8 min on 16 vCPUs (AMD EPYC).", "r²SCAN+rVV10 single point with independent-particle optics, 2 runs (8 atoms, 196 k-points, spin-polarised): 43 s (1 k-point for the optics, 26 empty bands) and 90 s (56 empty bands, k·p interpolation between the k-points) on 16 vCPUs (AMD EPYC).", "Together these used 1.8 vCPU-hours."]}}